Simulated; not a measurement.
{"formula": "Rb4Y3PuTe8", "space_group": "R-3m", "property": "magnetic ground state among collinear orders", "method": {"name": "r²SCAN+rVV10", "program": "dft", "known_error": "On compounds of Ce, Yb and the actinides in our tests, it told rightly whether a magnet has a net moment or is an antiferromagnet in 29 of 41, and gave moments to 30 of 43 that have no magnetic order."}, "notes": ["The moments are spins alone, and a site's is that within a sphere whose radius is about 0.4 of its atom's shortest bond.", "The values with spin–orbit coupling rest on a further run, with no atom moved and the spins started along c. All the others leave it out. A small change in an actinide's spin doesn't show that the coupling matters little.", "A partly filled 5f shell has several states in r²SCAN, and a calculation can end in one that is up to 0.1 eV per atom above the lowest, with another gap and another ranking of the magnetic orders.", "The moments on plutonium are the spins alone, without the orbital moment, which opposes the spin and is usually as large or larger. The real moments on plutonium, and their order, may be quite different, or they may vanish. With five 5f electrons plutonium's real moment is about 1 μB at most, and with six it is zero, so a larger spin here doesn't mean a larger real moment.", "With moments on an open 5f shell, the gap in r²SCAN+rVV10 was typically one to two thirds of HSE06's in our tests, both without spin–orbit coupling, which may narrow them."], "caution": "Some of these results are doubtful; see the notes after them.", "values": {"magnetic_order": "antiferromagnetic", "kind_of_order_is_decided_in_this_method": false, "net_moment_μB_per_formula_unit": 0.0, "site_moments_μB": {"Pu": [4.97, -4.97]}, "with_spin_orbit": {"sizes_of_spin_moments_μB": {"Pu": 4.78}}, "without_it_on_the_same_k_points": {"sizes_of_spin_moments_μB": {"Pu": 4.96}}, "list_of_orders_from_another_structure_or_filling": [{"order": "the ground state's order (spins opposed in 2/3 of the Pu–Pu pairs at 9.05 Å and 1/3 at 9.89 Å)", "energy_meV_per_magnetic_atom": -233}, {"order": "spins opposed in 2/3 of the Pu–Pu pairs at 9.05 Å and 2/3 at 9.89 Å", "energy_meV_per_magnetic_atom": -233}, {"order": "parallel spins", "energy_meV_per_magnetic_atom": 0}, {"order": "spins opposed in none of the Pu–Pu pairs at 9.05 Å and all at 9.89 Å", "energy_meV_per_magnetic_atom": 0.1}]}, "structure": {"cell": {"a": 9.043, "c": 25.248}, "sites": [["Rb", "3a", 0, 0, 0], ["Rb", "9e", 0.5, 0, 0], ["Y", "9d", 0.5, 0, 0.5], ["Pu", "3b", 0, 0, 0.5], ["Te", "6c", 0, 0, 0.2339], ["Te", "18h", 0.1643, 0.8357, 0.0991]], "relaxed_in": "r²SCAN+rVV10", "starting_structure": "a calculated one from the Alexandria database"}, "ground_state": {"method": "r²SCAN+rVV10", "program": "dft", "energy_above_hull_meV_per_atom": 0}, "notes_on_the_results": {"notes": ["By their coarse meshes of k-points, the list's energies can be several meV off.", "The magnetic order is undecided, since the lowest states are too close to rank with confidence. One of them has a net moment of 5.0 μB per formula unit, and the values are for another. Spins are opposed in 2/3 of the Pu–Pu pairs at 9.04 Å and in 1/3 at 9.90 Å. The spins form alternating (101) layers, 7.5 Å apart. With its spins parallel, the net moment is 5.00 μB per formula unit, which counts the spin outside the spheres too.", "This is the lowest state found from six collinear starts. The list's distances and energies, per Pu, are from rougher runs with fewer k-points, on the structure to which parallel spins first relaxed. With the two compared states relaxed and with the full k-points, this state lies 0.5 meV per Pu below parallel spins. The gap depends on the order: in r²SCAN+rVV10 and on the same k-points, another state, with a net moment of 5.0 μB per formula unit, has a gap that is 0.17 eV narrower. In the list, the states at 0 and +0.1 are metals.", "Parallel spins gain 234 meV per Pu on leaving the crystal's symmetry, under which the electrons share a degenerate level's orbitals equally. That comes from filling some of those orbitals rather than others, together with the distortion, and mostly from the filling if the atoms hardly move. The comparison of the orders allows for it.", "Spin–orbit coupling, which the search of orders leaves out, splits an f shell's levels by itself, so the real crystal may gain nothing by distorting.", "In its magnetic order, a distortion strains the crystal by up to 0.3%, which is averaged out in the structure that is given.", "The list is from before parallel spins gained 234 meV per Pu, so its differences hold much of that gain, and aren't couplings of the spins."]}}